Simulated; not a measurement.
{"formula": "LiYPd2P2", "space_group": "P-3m1", "property": "Bader charges", "method": {"name": "r²SCAN, with Bader's analysis of the density", "program": "our DFT code", "known_error": "In our tests on over 100 crystals, our DFT code's and VASP's mean charges of an element differed by 0.01 e in the median, and by about 0.3 e at most, in perchlorates, where our DFT code's match a calculation with all the electrons."}, "notes": ["A Bader charge is not an oxidation state: in a salt it's usually smaller, and in an alloy it also counts how the atoms share the space.", "Our own script averages the atoms' charges, and gives any maximum of the density on a bond between two like atoms of a non-metal or metalloid to those atoms.", "Electrons between the atoms, as in an electride, count as an atom's unless the density has a maximum there."], "values": {"mean_charges_e": {"Li": 0.86, "Y": 1.81, "Pd": -0.47, "P": -0.87}, "mean_basin_volumes_Å3": {"Li": 3.1, "Y": 14.8, "Pd": 19.0, "P": 19.9}}, "structure": {"cell": {"a": 4.117, "c": 6.512}, "sites": [["Li", "1a", 0, 0, 0], ["Y", "1b", 0, 0, 0.5], ["Pd", "2d", "1/3", "2/3", 0.1754], ["P", "2d", "1/3", "2/3", 0.7681]], "relaxed_in": "r²SCAN", "starting_structure": "a calculated one, made by putting other elements into a structure from the Materials Project or the Crystallography Open Database and relaxing it with the learned potential PET-OMat"}, "ground_state": {"method": "r²SCAN", "program": "our DFT code", "energy_above_hull_meV_per_atom": 33, "magnetic_order": "none"}, "run_times": {"this_property": ["Our DFT code, r²SCAN single point with Bader charges (6 atoms, 1,125 k-points): 13 s on 4 vCPUs (Intel Xeon)."]}}